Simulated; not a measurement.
{"formula": "Mg2TiIr5Si2", "space_group": "P4/mbm", "property": "electric field gradients and quadrupole couplings", "method": {"name": "r²SCAN", "program": "dft", "known_error": "These runs use's own PAW data, which differ from the ground state's."}, "notes": ["The gradients are for atoms at rest. Vzz is the tensor's principal value of largest size. A coupling is the size of eQVzz/h, for the isotope's tabulated quadrupole moment Q (Stone, IAEA, INDC(NDS)-0833, 2021). A site's number counts its element's sites in the structure's order.", "Spin–orbit coupling is left out, which can move the gradients at and beside Ir. In our tests it moved some heavy elements' by next to nothing, and Bi's in Bi₂Se₃ by over half."], "caution": "Some of these results are doubtful; see the notes after them.", "structure": {"cell": {"a": 9.441, "c": 3.353}, "sites": [["Mg", "4g", 0.172, 0.672, 0], ["Ti", "2a", 0, 0, 0], ["Ir", "2c", 0, 0.5, 0.5], ["Ir", "8j", 0.0721, 0.2051, 0.5], ["Si", "4g", 0.3719, 0.8719, 0]], "relaxed_in": "r²SCAN", "starting_structure": "a calculated one from the Alexandria database"}, "values": {"sites": {"Mg": {"Vzz_1e21_V_per_m2": 0.74, "asymmetry": 0.94, "isotope": "25Mg", "quadrupole_coupling_size_MHz": 3.55, "highest_NQR_line_MHz": 0.947}, "Ti": {"Vzz_1e21_V_per_m2": -2.5, "asymmetry": 0.0, "isotope": "49Ti", "quadrupole_coupling_size_MHz": 15.0, "highest_NQR_line_MHz": 3.2}, "Ir1": {"Vzz_1e21_V_per_m2": 19.6, "asymmetry": 0.22, "Vzz_axis": "along c", "isotope": "191Ir", "quadrupole_coupling_size_MHz": 386, "highest_NQR_line_MHz": 195}, "Ir2": {"Vzz_1e21_V_per_m2": 24.6, "asymmetry": 0.17, "Vzz_axis": "along c", "isotope": "191Ir", "quadrupole_coupling_size_MHz": 486, "highest_NQR_line_MHz": 244}, "Si": {"Vzz_1e21_V_per_m2": -2.06, "asymmetry": 0.2}}}, "ground_state": {"method": "r²SCAN", "program": "dft", "energy_above_hull_meV_per_atom": 92, "magnetic_order": "none"}, "notes_on_the_results": {"notes": ["By Löwdin's projections in the DFT code, Ir1's d orbitals hold 8.31 electrons, and dxy + dx²−y² − (dxz + dyz)/2 − dz² is +0.01, with z along the axis of Vzz; Ir2's d orbitals hold 8.22 electrons, and dxy + dx²−y² − (dxz + dyz)/2 − dz² is +0.01, with z along the axis of Vzz. These counts move charge from anions to cations, so they compare only between sites with like neighbours, and to about 0.03 electron. A positive imbalance makes Vzz more positive, but uneven p orbitals, which aren't counted, often outweigh it.", "The gradient at Ir1 and Ir2 is less sure than the known error says.", "At Mg, Ti and Si, a coarser mesh of k-points may change the gradient by up to a quarter, or by 0.04 × 10²¹ V/m² where it is small.", "Where the asymmetry is near 1, Vzz's sign and axis say little."]}, "run_times": {"this_property": ["r²SCAN single point with electric field gradients (20 atoms, 600 k-points): 90 s on 4 vCPUs (Intel Xeon).", "r²SCAN single point with electric field gradients on a coarser k-mesh as a check (20 atoms, 288 k-points): 41 s on 4 vCPUs (Intel Xeon).", "r²SCAN single point (20 atoms, 288 k-points): 19 s on 16 vCPUs (Intel Xeon).", "Together these used 14 vCPU-minutes."]}}